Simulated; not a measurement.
{"formula": "Li5ReO6", "space_group": "C2/m", "property": "Bader charges", "method": {"name": "r²SCAN, with Bader's analysis of the density", "program": "our DFT code", "known_error": "In our tests on over 100 crystals, our DFT code's and VASP's mean charges of an element differed by 0.01 e in the median, and by about 0.3 e at most, in perchlorates, where our DFT code's match a calculation with all the electrons."}, "notes": ["A Bader charge is not an oxidation state: in a salt it's usually smaller, and in an alloy it also counts how the atoms share the space.", "Our own script averages the atoms' charges, and gives any maximum of the density on a bond between two like atoms of a non-metal or metalloid to those atoms.", "The values leave out spin–orbit coupling.", "The remaining notes are on the crystal's structure and ground state.", "The gap in r²SCAN is typically 20 to 30% too narrow, by our tests."], "values": {"mean_charges_e": {"Li": 0.9, "Re": 3.1, "O": -1.27}, "mean_basin_volumes_Å3": {"Li": 2.8, "Re": 8.4, "O": 13.3}}, "structure": {"cell": {"a": 5.029, "b": 8.676, "c": 4.997, "beta": 110.03}, "sites": [["Li", "2a", 0, 0, 0], ["Li", "4g", 0, 0.3233, 0], ["Li", "4h", 0, 0.1663, 0.5], ["Re", "2d", 0, 0.5, 0.5], ["O", "4i", 0.2717, 0, 0.7266], ["O", "8j", 0.2304, 0.3468, 0.734]], "relaxed_in": "r²SCAN", "starting_structure": "a measured one from the Crystallography Open Database"}, "ground_state": {"method": "r²SCAN", "program": "our DFT code", "energy_above_hull_meV_per_atom": 0, "magnetic_order": "none"}, "run_times": {"this_property": ["Our DFT code, r²SCAN single point with Bader charges (12 atoms, 448 k-points): 20 s on 4 vCPUs (AMD EPYC)."]}}